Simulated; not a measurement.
{"formula": "Ni2P5O15", "space_group": "P2/c", "property": "electric field gradients and quadrupole couplings", "method": {"name": "r²SCAN+U (U = 2.4 eV on Ni)", "program": "our DFT code", "known_error": "In our tests on 74 crystals, none a known magnet or with a U, 83 quadrupole couplings lay typically 10% from the measured ones, but small ones can be far off, and in four salts with nearly degenerate d orbitals Fe's Mössbauer splittings were mostly 1.6 to 3 times too large."}, "notes": ["The gradients are for atoms at rest. Vzz is the tensor's principal value of largest size. A coupling is the size of eQVzz/h, for the isotope's tabulated quadrupole moment Q (Stone, IAEA, INDC(NDS)-0833, 2021). A site's number counts its element's sites in the structure's order.", "The gradient at Ni is less sure than the known error says. In our repeats of gradients over 0.3 × 10²¹ V/m² that passed our other checks, our DFT code's and VASP's sizes differed by over a quarter at 17 of 48 sites of Ni and 12 of 44 of Ir, against 4% of all others.", "The gradients are those of the magnetic state, whose order, uneven filling of the orbitals or slight distortion can give a site a gradient or an asymmetry that the structure's symmetry forbids. Where it makes a site's atoms differ, the largest is given. An NQR line leaves out the hyperfine field of that order, which would split it.", "The remaining notes are on the crystal's structure and ground state.", "r²SCAN+U can choose the wrong magnetic order, or give one to a crystal that really has none."], "caution": "Some of these results are doubtful; see the notes after them.", "values": {"sites": {"Ni": {"Vzz_1e21_V_per_m2": 3.02, "asymmetry": 0.7, "isotope": "61Ni", "quadrupole_coupling_size_MHz": 11.8, "highest_NQR_line_MHz": 6.38}, "P1": {"Vzz_1e21_V_per_m2": -7.39, "asymmetry": 0.67}, "P2": {"Vzz_1e21_V_per_m2": -7.21, "asymmetry": 0.54}, "P3": {"Vzz_1e21_V_per_m2": -6.43, "asymmetry": 0.64}, "O1": {"Vzz_1e21_V_per_m2": 13.5, "asymmetry": 0.44, "Vzz_axis": "along c", "isotope": "17O", "quadrupole_coupling_size_MHz": 8.37, "highest_NQR_line_MHz": 2.42}, "O2": {"Vzz_1e21_V_per_m2": 9.56, "asymmetry": 0.28, "Vzz_axis": "towards a neighbouring P", "isotope": "17O", "quadrupole_coupling_size_MHz": 5.92, "highest_NQR_line_MHz": 1.75}, "O3": {"Vzz_1e21_V_per_m2": 9.53, "asymmetry": 0.4, "Vzz_axis": "towards a neighbouring P", "isotope": "17O", "quadrupole_coupling_size_MHz": 5.9, "highest_NQR_line_MHz": 1.72}, "O4": {"Vzz_1e21_V_per_m2": 7.97, "asymmetry": 0.82, "Vzz_axis": "towards a neighbouring P", "isotope": "17O", "quadrupole_coupling_size_MHz": 4.94, "highest_NQR_line_MHz": 1.34}, "O5": {"Vzz_1e21_V_per_m2": 14.4, "asymmetry": 0.23, "Vzz_axis": "at 19° to its shortest bond (to P)", "isotope": "17O", "quadrupole_coupling_size_MHz": 8.93, "highest_NQR_line_MHz": 2.65}, "O6": {"Vzz_1e21_V_per_m2": 9.64, "asymmetry": 0.03, "Vzz_axis": "towards a neighbouring P", "isotope": "17O", "quadrupole_coupling_size_MHz": 5.97, "highest_NQR_line_MHz": 1.79}, "O7": {"Vzz_1e21_V_per_m2": 13.0, "asymmetry": 0.51, "Vzz_axis": "at 24° to its shortest bond (to P)", "isotope": "17O", "quadrupole_coupling_size_MHz": 8.06, "highest_NQR_line_MHz": 2.31}, "O8": {"Vzz_1e21_V_per_m2": 8.32, "asymmetry": 0.07, "Vzz_axis": "at 13° to its shortest bond (to P)", "isotope": "17O", "quadrupole_coupling_size_MHz": 5.15, "highest_NQR_line_MHz": 1.54}}}, "structure": {"cell": {"a": 5.211, "b": 7.986, "c": 13.278, "beta": 106.89}, "sites": [["Ni", "4g", 0.0722, 0.2017, 0.4697], ["P", "2e", 0, 0.4263, 0.25], ["P", "4g", 0.357, 0.325, 0.894], ["P", "4g", 0.4888, 0.0148, 0.1404], ["O", "2f", 0.5, 0.0951, 0.25], ["O", "4g", 0.0705, 0.3341, 0.1641], ["O", "4g", 0.1602, 0.3024, 0.9542], ["O", "4g", 0.1953, 0.0127, 0.584], ["O", "4g", 0.2477, 0.4507, 0.7985], ["O", "4g", 0.3572, 0.1216, 0.4113], ["O", "4g", 0.3618, 0.1585, 0.8259], ["O", "4g", 0.3599, 0.3685, 0.5487]], "relaxed_in": "r²SCAN+U (U = 2.4 eV on Ni)", "starting_structure": "a calculated one from the Alexandria database"}, "ground_state": {"method": "r²SCAN+U", "program": "our DFT code", "energy_above_hull_meV_per_atom": 70, "magnetic_order": "ferromagnetic"}, "notes_on_the_results": {"notes": ["By Löwdin's projections, O1's p orbital along the axis of Vzz holds 1.48 electrons, and the two across it 1.80 each on average; O5's p orbital along the axis of Vzz holds 1.47 electrons, and the two across it 1.81 each on average; O7's p orbital along the axis of Vzz holds 1.49 electrons, and the two across it 1.80 each on average. These counts move charge from anions to cations, so they compare only between sites with like neighbours, and to about 0.03 electron. In our tests such counts followed large changes of a gradient, but not always those of about 10%.", "At Ni, P1, P2 and P3, a coarser mesh of k-points may change the gradient by up to a quarter, or by 0.04 × 10²¹ V/m² where it is small.", "Where the asymmetry is near 1, Vzz's sign and axis say little.", "The remaining notes are on the crystal's structure and ground state.", "The electrons with a U may settle in several states, and this is the lowest that a search found in this cell.", "The ground state's Fermi level lies about 0.1 eV below a gap of about 3.7 eV, with 2 holes between them for every 44 atoms. A functional without exact exchange, or a high symmetry, can spread out a carrier that the real crystal traps.", "The crystal comes out as a metal with its U, which suits insulators: a U favours moments, and an order of charges or orbitals that would open a gap can be missed."]}, "run_times": {"this_property": ["Our DFT code, r²SCAN+U single point with electric field gradients, 2 runs (44 atoms, spin-polarised): 1.9 min (112 k-points) and 3.3 min (200 k-points) on 16 vCPUs (AMD EPYC).", "Our DFT code, r²SCAN+U single point (44 atoms, 168 k-points, spin-polarised): 3.7 min on 16 vCPUs (AMD EPYC).", "Together these used 2.4 vCPU-hours."]}}